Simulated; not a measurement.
{"film": "amorphous Ga–Zn oxide (Ga:Zn = 5:1)", "defect": "an oxygen vacancy", "method": "Plane-wave PAW DFT in VASP 6.6.1, with the potentials In_d, Ga_d_GW, Zn, O and H, at 450 eV, in a periodic amorphous cell of about 72 metal atoms, made self-consistent at the one k-point (¼, ¼, ¼). Each run begins with a rough one in PBEsol, which in a charged cell gives a BRMIX warning, as it starts from neutral atoms. Every run is a single point at a structure that r²SCAN relaxed in our DFT code, in a cell that a learned potential had quenched. A defect's structure is a minimum from a search about one site. It needn't be the lowest there, nor its charge the stable one. The cell has one defect for about 100 O, and a uniform background cancels any charge. Its O are matched to the perfect film's by the least movement, which also names any vacant site, and a distance from the defect is from the nearest of that site and its H. The O K edge is the absorption of X-rays by one O's 1s electron, in the dipole approximation, as the mean of three polarisations. The cell is made self-consistent, without spin, with a whole 1s electron or half of one taken from that O and from the cell, in the meta-GGA r²SCAN or LAK. With that density held, the empty levels are found at four special k-points. A line's energy is its level, plus the cost in total energy of the whole hole in the same functional, plus one constant for each method, which puts crystalline ZnO's highest peak at 537.6 eV, the median of seven published spectra, which span 1.1 eV. Lines are Gaussians, 1 eV wide at half height, and there are no vibrations or excitations of a second electron. Everything is for 528 to 548 eV. The edge is where the cross-section first reaches 0.25 Mb, the mean energy is weighted by it, and a peak is a maximum that stands out by 3% of the highest. An initial-state shift is the depth of r²SCAN's 1s level with no hole, less the mean in the perfect cell. For that, the levels of the half of the atoms that lie furthest from the defect are aligned with the perfect cell's. The O is the hydroxyl's, or at a vacancy the one within 4 Å whose level the vacancy changes most, up or down. It's compared with the O at the same site of the perfect film. A film's spectrum would be the mean over all its O. The initial-state shifts aren't corrected for the charged defect's periodic images or background. In, Ga and Zn count as bonded to O within 2.65, 2.35 and 2.5 Å, and to H within 2.45, 2.2 and 2.25, and H to O within 1.3.", "film's_making": "The film is modelled by 8 cubic, periodic and stoichiometric cells of 174 atoms, with no surface and no hydrogen of their own. A learned potential cooled each from a melt, at 10 K/ps from 1,900 to 700 K, at no pressure. r²SCAN relaxed the cells to zero pressure, though a cube keeps a shear stress of about 1 GPa, and aged them: it put a vacancy (neutral, and +2) or a proton at each O, or a hydride beside each metal atom, relaxed, undid that and relaxed again, and kept any form that was over 0.04 eV lower with no O–O or metal–metal bond. A wider search can still find lower ones. A sputtered or ALD film isn't made so, and its structure may differ.", "known_errors": "At three sites in r²SCAN with a whole hole, a 3×3×3 mesh in place of the four k-points changed the cross-section by 1% on average, and moved the edge and peaks by at most 0.1 eV, though a faint peak can come or go. No larger cell was tried, and no second code has repeated a spectrum.", "lab_check": "Six measured peaks of crystalline β-Ga₂O₃, In₂O₃ and Mg(OH)₂ were compared with our nearest ones. On the scale that we had fixed beforehand, from the highest peaks of ZnO and MgO, r²SCAN's with a whole hole were 1.0 eV off on average, or 30% of the peaks' spacing, which misses our bar of 15%. That matched different peaks of MgO, so after seeing the spectra we set the scale here on ZnO alone. On it the miss is 0.5 eV (15%) with a whole hole in either functional, which is no fresh test. Half a hole does as well on the oxides, but gives no separate first peak in the hydroxide. The heights weren't checked, and we found no measured spectrum of a film like these or of a defect.", "series": "O K edges: oxygen vacancies in amorphous Ga–Zn oxide (Ga:Zn = 5:1)", "cell": {"name": "cell 2, site 115", "atoms_with_no_defect": "Ga60 Zn12 O102", "side_Å": 12.89, "film's_density_g/cm³": 5.2}, "charge": "+2", "metals_about_the_vacant_site_in_the_perfect_film": "Ga3", "atoms_within_4_Å_of_the_defect_or_described_below,_by_their_numbers_in_this_cell,_xyz_in_Å": "the vacant site: 0.00 0.00 0.00; O 163: -1.84 -0.69 0.58; O 78: 1.91 0.57 0.78; Ga 40: 0.52 1.16 1.88; Ga 48: 2.09 -0.92 -0.33; Ga 19: -1.88 -1.30 -1.17; O 79: 1.69 -0.36 -2.01; O 133: -1.58 2.28 -0.15; Ga 38: -2.45 1.09 0.95; O 161: 1.66 -2.21 0.86; O 92: -1.93 0.29 -2.18; O 72: -1.29 1.43 2.32; O 106: -0.63 -2.20 -2.17; O 83: 0.48 -0.09 3.24; O 75: 1.89 2.60 -1.38; Ga 21: -2.08 -2.28 1.65; O 100: 0.91 2.96 1.64; Ga 42: -2.10 2.13 -1.89; Zn 68: 2.56 2.47 0.38; Zn 62: 1.82 -1.32 2.80; Ga 29: 2.55 1.21 -2.38; O 101: -1.97 -3.15 -0.26; Zn 66: 0.73 -1.63 -3.41", "O": "atom 79", "is": "the most changed O within 4 Å", "neighbours_(and_how_many_O_each_metal_has)": "Ga at 1.82 Å (4 O), Ga at 1.83 Å (4 O), Zn at 2.11 Å (5 O)", "from_the_defect_Å": 2.65, "in_the_perfect_film": "Ga at 1.84 Å (4 O), Ga at 1.86 Å (4 O), Ga at 2.16 Å (5 O), Zn at 2.29 Å (5 O)", "moved_from_there_Å": 0.65, "initial-state_shift_in_r²SCAN_eV": -0.17, "of_which_the_change_from_the_perfect_film_eV": -0.45, "absorption_in_the_perfect_film": {"cross-section_in_Mb_at_every_0.5_eV_from_528_eV": {"r²SCAN, whole hole": "0.00 0.00 0.00 0.00 0.00 0.00 0.00 0.01 0.06 0.13 0.29 0.58 0.97 1.21 1.23 1.11 1.09 1.05 1.01 0.95 0.82 0.79 0.75 0.60 0.51 0.47 0.52 0.53 0.46 0.42 0.41 0.38 0.34 0.34 0.34 0.34 0.32 0.27 0.23 0.22 0.22", "r²SCAN, half a hole": "0.00 0.00 0.00 0.00 0.00 0.00 0.00 0.02 0.06 0.13 0.24 0.41 0.65 0.93 1.05 1.17 1.23 1.20 1.24 1.16 1.09 1.12 1.02 0.82 0.71 0.72 0.73 0.66 0.61 0.60 0.56 0.47 0.43 0.44 0.44 0.41 0.36 0.30 0.27 0.25 0.25", "LAK, whole hole": "0.00 0.00 0.00 0.00 0.00 0.00 0.00 0.02 0.07 0.15 0.32 0.61 0.95 1.16 1.18 1.07 1.05 1.02 0.98 0.89 0.79 0.77 0.71 0.56 0.47 0.46 0.50 0.51 0.44 0.40 0.40 0.37 0.34 0.33 0.34 0.33 0.30 0.26 0.23 0.22 0.21"}, "peaks_in_eV_(and_Mb)": {"r²SCAN, whole hole": "534.8 (1.24), 541.3 (0.54)", "r²SCAN, half a hole": "535.8 (1.23), 537.0 (1.24)", "LAK, whole hole": "534.8 (1.19), 541.3 (0.52)"}, "edge_eV": {"r²SCAN, whole hole": 532.91, "r²SCAN, half a hole": 533.03, "LAK, whole hole": 532.83}, "mean_energy_eV": {"r²SCAN, whole hole": 538.53, "r²SCAN, half a hole": 539.01, "LAK, whole hole": 538.49}}, "absorption_with_the_defect": {"cross-section_in_Mb_at_every_0.5_eV_from_528_eV": {"r²SCAN, whole hole": "0.00 0.00 0.00 0.00 0.00 0.00 0.03 0.11 0.20 0.35 0.57 0.86 1.04 0.98 0.91 0.94 0.84 0.76 0.78 0.78 0.75 0.76 0.69 0.54 0.49 0.50 0.52 0.56 0.54 0.49 0.44 0.44 0.44 0.42 0.39 0.36 0.33 0.31 0.30 0.28 0.27", "r²SCAN, half a hole": "0.00 0.00 0.00 0.00 0.00 0.01 0.04 0.10 0.17 0.28 0.42 0.63 0.83 0.87 0.98 1.09 1.01 0.94 0.97 0.96 0.93 0.91 0.79 0.66 0.66 0.68 0.69 0.72 0.74 0.65 0.57 0.55 0.54 0.53 0.48 0.43 0.39 0.37 0.33 0.31 0.31", "LAK, whole hole": "0.00 0.00 0.00 0.00 0.00 0.01 0.05 0.13 0.21 0.38 0.60 0.87 0.97 0.92 0.91 0.91 0.80 0.76 0.78 0.73 0.71 0.73 0.65 0.51 0.46 0.47 0.49 0.53 0.52 0.49 0.45 0.44 0.43 0.41 0.39 0.35 0.31 0.29 0.29 0.27 0.26"}, "peaks_in_eV_(and_Mb)": {"r²SCAN, whole hole": "534.0 (1.04), 541.6 (0.57)", "r²SCAN, half a hole": "535.5 (1.09), 537.2 (0.98), 541.8 (0.75)", "LAK, whole hole": "533.9 (0.97), 541.6 (0.53)"}, "edge_eV": {"r²SCAN, whole hole": 532.22, "r²SCAN, half a hole": 532.37, "LAK, whole hole": 532.13}, "mean_energy_eV": {"r²SCAN, whole hole": 538.64, "r²SCAN, half a hole": 539.09, "LAK, whole hole": 538.59}}, "change_from_the_perfect_film_eV": {"edge": {"r²SCAN, whole hole": -0.69, "r²SCAN, half a hole": -0.66, "LAK, whole hole": -0.7}, "mean energy": {"r²SCAN, whole hole": 0.11, "r²SCAN, half a hole": 0.08, "LAK, whole hole": 0.09}}, "run_times": ["r²SCAN ground state, with core levels and field gradients, in VASP, 2 runs (173 to 174 atoms): 493 to 566 s each on 16 vCPUs (Intel Xeon).", "r²SCAN single point with a core hole, and its absorption at that density, in VASP, 2 runs (173 to 174 atoms): 1,814 to 2,110 s each on 16 vCPUs (AMD EPYC, Intel Xeon).", "r²SCAN single point with half a core hole, and its absorption at that density, in VASP, 2 runs (173 to 174 atoms): 1,980 to 2,035 s each on 16 vCPUs (AMD EPYC).", "LAK single point with a core hole, and its absorption at that density, in VASP, 2 runs (173 to 174 atoms): 1,776 to 2,304 s each on 16 vCPUs (AMD EPYC, Intel Xeon).", "LAK ground state, with core levels and field gradients, in VASP, 2 runs (173 to 174 atoms): 720 to 748 s each on 16 vCPUs (AMD EPYC)."]}